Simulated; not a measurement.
{"material": "amorphous Zn₅₈Ga₂₂W₂₀ oxide", "nominal_atomic_percent": {"Ga": 8.76, "O": 60.16, "W": 7.97, "Zn": 23.11}, "how_its_cells_were_made": "The learned potential PET-MAD-S 1.6 cooled 6 melts of about 100 atoms (starting temperature 3100 to 4300 K) at 69 to 95 K/ps, with its pressure corrected to DFT's, to 45% of their starting temperature, and then to 300 K in a few ps. VASP, in r²SCAN+rVV10 without spin, then relaxed each glass's atoms and volume at 0 K. Springs kept the hot anions from pairing. So fast a quench leaves more disorder than a real glass has, and the composition may really crystallise or unmix.", "cell": "Number 2 of 6. One cell's values scatter about the glass's.", "atoms_in_the_cell": {"Ga": 10, "O": 62, "W": 8, "Zn": 23}, "structure": {"method": "A learned potential's quench, last relaxed in r²SCAN+rVV10 by our DFT code.", "cubic_cell_side_angstrom": 10.904, "positions_angstrom": {"Ga": [[6.62, 8.81, 5.14], [2.24, 10.47, 2.67], [8.92, 6.97, 4.4], [1.54, 8.68, 10.2], [9.52, 9.57, 6.59], [5.62, 10.58, 3.09], [10.26, 4.9, 1.83], [0.42, 8.44, 4.31], [5.83, 8.2, 8.03], [10.79, 0.48, 5.03]], "O": [[7.49, 4.96, 8.37], [10.81, 6.84, 4.98], [1.27, 1.9, 8.7], [9.85, 6.84, 8.89], [6.74, 9.71, 1.79], [8.35, 1.59, 1.12], [9.73, 9.61, 8.4], [9.06, 5.56, 3.02], [5.61, 2.79, 7.84], [1.63, 0.78, 4.0], [10.75, 3.16, 1.63], [0.27, 9.66, 5.66], [3.58, 6.42, 3.02], [8.26, 5.64, 5.64], [6.05, 9.9, 7.04], [2.55, 2.1, 0.05], [0.47, 6.29, 1.28], [5.84, 6.46, 0.87], [10.38, 4.46, 6.91], [1.85, 10.32, 9.42], [7.55, 7.79, 8.66], [2.87, 7.95, 6.04], [5.8, 4.57, 4.12], [8.41, 7.53, 0.44], [9.15, 2.55, 8.86], [1.31, 4.12, 4.23], [4.38, 6.85, 8.35], [10.41, 0.99, 10.42], [8.6, 2.77, 4.05], [7.18, 10.51, 4.29], [0.51, 2.07, 5.77], [3.48, 2.52, 3.5], [4.01, 3.76, 1.15], [6.73, 4.01, 1.66], [5.84, 7.49, 6.29], [8.45, 8.4, 5.76], [1.38, 0.03, 1.1], [3.62, 3.84, 9.06], [5.7, 1.38, 5.64], [2.26, 5.36, 6.95], [9.74, 8.43, 3.2], [6.97, 3.14, 10.24], [1.89, 8.76, 3.27], [1.63, 7.57, 8.69], [6.03, 1.67, 2.72], [3.19, 5.89, 10.8], [8.12, 9.97, 10.26], [9.24, 4.83, 0.16], [7.09, 0.96, 8.48], [5.56, 1.09, 0.21], [9.27, 0.47, 6.27], [3.95, 0.0, 2.27], [4.98, 9.28, 4.27], [4.03, 0.67, 8.04], [2.79, 8.36, 0.54], [1.06, 4.26, 10.26], [9.94, 0.29, 3.39], [5.26, 8.92, 9.67], [7.88, 2.85, 6.61], [7.1, 7.4, 3.8], [3.08, 2.79, 6.12], [10.68, 8.62, 10.69]], "W": [[2.09, 2.57, 4.68], [2.86, 4.17, 10.59], [8.9, 8.38, 9.71], [5.64, 0.75, 7.34], [6.72, 2.26, 0.99], [2.81, 6.95, 7.48], [1.29, 0.84, 10.35], [7.32, 3.19, 8.3]], "Zn": [[10.77, 2.7, 7.62], [10.17, 7.82, 1.48], [10.79, 5.78, 10.13], [3.01, 2.35, 7.99], [4.89, 5.22, 2.28], [6.79, 7.76, 1.94], [0.74, 5.3, 5.7], [6.21, 10.13, 10.8], [7.61, 4.33, 3.38], [9.77, 1.97, 2.65], [2.26, 6.96, 1.78], [8.98, 5.93, 7.44], [9.8, 2.95, 10.72], [8.5, 9.99, 2.93], [8.98, 0.48, 9.02], [4.46, 7.51, 10.73], [6.31, 5.96, 5.33], [9.18, 3.86, 5.52], [3.84, 1.8, 1.58], [7.43, 5.48, 0.27], [5.29, 2.74, 4.28], [3.68, 7.93, 4.15], [7.88, 1.25, 5.12]]}}, "density": {"method": "The volume that VASP's r²SCAN+rVV10 gave after the learned potential's quench.", "known_error": "It was 4% from the measured density (root mean square) in 45 oxide glasses and dense films.", "g_per_cm3": 5.97}, "thermal_conductivity": {"method": "Calculated by the harmonic theory of Allen and Feldman, in r²SCAN+rVV10 without spin, by our plane-wave PAW DFT code. That relaxed the cell's atoms again at its volume, to 0.003 eV/Å, and found its force constants by perturbation theory, at 500 eV and Γ. They were interpolated to 4×4×4 wavevectors, with the long-ranged forces of the Born charges. A mode's diffusivity sums its couplings to the others by the heat flux, and we gave that sum's delta function a Gaussian's standard deviation of 0.96 meV, which is four spacings of the lower half of the modes. The modes have Bose–Einstein statistics, and the structure is frozen at every temperature. Anharmonicity, the long free paths of sound waves, any electrons' heat and a film's interfaces are left out.", "known_error": "It usually reads low, and it failed its check on films. For about 55 bulk oxide glasses at room temperature, it gave a median 0.8 of the measured value, and 0.65 to 1.1 for eight in ten. About a quarter of those were measured as diffusivities, which we multiplied by our own heat capacities. For 19 oxide and nitride films the median was 0.8 too, but that range was 0.5 to 1.6, and it predicted the changes between one laboratory's films no better than assuming none. In–Zn and In–Ga–Zn oxides read 0.45 to 0.75, and no oxide of Hf or Zr could be checked. Other temperatures are nearly unchecked, and the cold values can be much lower still, as Si₃N₄'s was at 100 K.", "at_300_k_w_per_m_k": 0.651, "along_x_y_and_z_at_300_k_w_per_m_k": [0.597, 0.666, 0.691], "by_temperature_w_per_m_k": {"100 K": 0.384, "150 K": 0.493, "200 K": 0.566, "250 K": 0.616, "300 K": 0.651, "400 K": 0.696, "500 K": 0.721, "600 K": 0.736}}, "dielectric_response": {"method": "Perturbation theory in r²SCAN+rVV10 by our DFT code, on a shifted 2×2×2 mesh, with the ions' part from the harmonic modes at Γ. One soft mode can dominate that part in a cell.", "known_error": "These weren't themselves checked against measurements. In 356 oxide cells both constants were a median 2% above those of a method in VASP, whose static constant erred by about 25% against measured oxides. That one was 1.6 to 1.8 times too high for five of nine films with much La or Zr, and only 0.4 to 0.6 of the four highest measured constants, those of Nb₂O₅, SrTa₂O₆, LaLuO₃ and a bismuth borate.", "electronic_dielectric_constant": 3.94, "static_dielectric_constant": 14.9, "mean_born_charges_e": {"Ga": 3.06, "O": -2.02, "W": 5.44, "Zn": 2.21}}, "run_times": ["r²SCAN+rVV10 relaxation, perturbation theory with a field and Allen–Feldman sums in our DFT code (103 atoms): 604 s on 16 vCPUs (AMD EPYC)."]}